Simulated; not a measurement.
{"formula": "Mn2Cm2O7", "space_group": "Fd-3m", "property": "plasma frequency and Fermi velocity", "method": {"name": "r²SCAN+U (U = 1.7 eV on Mn)", "program": "The DFT code and BoltzTraP2 26.3.1", "known_error": "In our tests on 28 metals, its plasma frequencies missed the measured ones by 13% in the median and were mostly too high, most of all in the magnets Fe and FeSn, at 1.7 and 2.6 times the measured."}, "notes": ["In reality an actinide's 5f bands are much changed by spin–orbit coupling and by correlation, which are left out, so these figures are only a rough guide wherever those bands reach the Fermi level.", "These figures depend on the U, and this method can leave a real Mott insulator metallic.", "These are the figures of the magnetic order that is given, and can change much with that order.", "The remaining notes are on the crystal's structure and ground state.", "Nearly all the compounds of Cm from which the hull is built are copies of like elements' compounds, so a missing competing phase is likelier than usual.", "r²SCAN+U can choose the wrong magnetic order, or give one to a crystal that really has none."], "caution": "Some of these results are doubtful; see the notes after them.", "values": {"plasma_frequency_eV": null, "rms_fermi_velocity_1e5_m_per_s": null, "resistivity_times_mean_free_path_1e-16_ohm_m2": null, "spin_polarisation_of_current_percent": null}, "structure": {"origin_choice": 2, "cell": {"a": 10.128}, "sites": [["Mn", "16c", 0, 0, 0], ["Cm", "16d", 0.5, 0.5, 0.5], ["O", "8b", 0.375, 0.375, 0.375], ["O", "48f", 0.3259, 0.125, 0.125]], "relaxed_in": "r²SCAN+U (U = 1.7 eV on Mn)", "starting_structure": "a guess, made by putting other elements into another crystal's structure, with its cell estimated from like compounds, by learned potentials and a fit to DFT's volumes"}, "ground_state": {"method": "r²SCAN+U", "program": "dft", "energy_above_hull_meV_per_atom": 19, "magnetic_order": "ferromagnetic", "kind_of_order_is_decided_in_this_method": false}, "notes_on_the_results": {"notes": ["BoltzTraP2 interpolated the bands from 84 irreducible k-points. The sums over the Fermi surface are at 300 K, without spin–orbit coupling. The plasma frequency is Drude's, unscreened. All electrons are taken to have one mean free path λ, which isn't calculated. Correlations that make electrons heavier are left out. The figures below failed a check, so they are only a guide, and aren't given as values.", "The plasma frequency is 0.31 eV in all directions. The root-mean-square velocity is 1.69 × 10⁵ m/s.", "The resistivity times λ is 888 × 10⁻¹⁶ Ω m² in all directions.", "The mean plasma frequency is 0.31 eV for the majority spin and 0.00 eV for the minority spin, which add in squares. In these sums the two spins have 0.02 and 0.00 states per eV and atom. With one relaxation time, the current's spin polarisation is 100%, in favour of the majority spin.", "With under 0.02 states per eV and atom at the Fermi level the sums are unsure, since the k-meshes may miss or misjudge such small pockets of carriers.", "The remaining notes are on the crystal's structure and ground state.", "The magnetic order is undecided, since the lowest states are too close to rank with confidence.", "The Mn ions lie on a symmetry axis and, by a rough count from the net moment, may have their d level partly filled, and no run started from a Jahn–Teller distortion that alternates from ion to ion. So r²SCAN+U could have missed a gap that needs such a distortion, or an order of the orbitals or charges.", "The crystal comes out as a metal with its U, which suits insulators: a U favours moments, and an order of charges or orbitals that would open a gap can be missed.", "Spin–orbit coupling takes the ground state's density of states at the Fermi level from 0.02 to 0.05 per eV per atom."]}, "run_times": {"this_property": ["r²SCAN+U single point with band energies, 7 runs (22 atoms, 7×7×7 k-mesh, spin-polarised): from 33 s (bands at 20 k-points) to 1.9 min (bands at 160 k-points) on 16 vCPUs (Intel Xeon), summing to 8.0 min.", "BoltzTraP2, band interpolation and Boltzmann transport, 3 runs (22 atoms, 8 bands): from 3 s (84 irreducible k-points) to 5 s (35 irreducible k-points) on 4 vCPUs (Intel Xeon), summing to 13 s.", "Together these used 2.2 vCPU-hours."]}}